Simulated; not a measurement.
{"step": "star-C4* → CCC* + C*", "abbreviations": {"star-C4": "three bare carbon atoms around a fourth, C4"}, "face": "Al₃Ta(110)", "about": "Part of a survey of atoms and small clusters of C, B, Si and P, some with N or O, which a precursor or co-reactant might leave in the thermal atomic layer deposition of Al3Ta on itself. The slab was cut from the crystal at rev-vdW-DF2's lattice (a = 3.846, c = 8.550 Å), and is 8.1 Å thick, with its lowest 57% of atoms held and Al outermost. In rev-vdW-DF2 it had the lowest surface energy of 23 endings of 9 low-index faces that aren't polar, each in its smallest cell, at chemical potentials midway between those of the film's equilibria with its two neighbouring solids. In rev-vdW-DF2's tests of this slab with Cl, CO and an adatom, a finer k-mesh than the energies' moved an energy of adsorption by up to 0.01 eV (0.7%), a wider cell (where the site was the same) by 0.01 eV (0.6%), and more held layers by 0.04 eV (2.3%), where the percentages are of those energies' mean size.", "method": "Plane-wave PAW DFT in our DFT code. rev-vdW-DF2 made the structures and vibrations, from starts that learned potentials proposed, and r²SCAN+rVV10, optB88-vdW and RPBE are single points on those structures. optB88-vdW is close kin to rev-vdW-DF2, so their agreement shows little, and RPBE has no dispersion, so it binds large fragments too weakly. A star marks what is adsorbed. Each fragment is alone in its cell on a clean face, where a film that grows is crowded and rough. Energies are electronic, with no zero-point energy unless they say so. The slab is Al66Ta18, with its lowest 48 atoms held, in a cell of 1.40 nm² by 22.5 Å, with a dipole correction. Its k-mesh is 2×2 shifted for structures and 3×3 for energies, which are extrapolated from a Gaussian smearing of 0.2 eV. Each energy had a search for lower electronic states. rev-vdW-DF2's also tested for a magnet, and the other methods have spin only where it found one. Wavenumbers are with the slab held still, so by the reduced mass the stretch of a bond to one of its atoms is too low, by up to about half where that atom is much the lighter. Reactants and products are each at their lowest found, and apart, from runs that aren't among those timed here. Atoms count as bonded within 1.22 times the sum of their covalent radii plus 0.1 Å, and hollows of different stacking aren't told apart.", "search": "The learned potential PET-MAD began 18 scans and 40 guesses with the bonds half made, and refined the lowest, which it also tried at 24 other places. Another learned potential climbed from 32 copies of the lowest tops. DFT tried 2 of the lowest paths, and a lower one may exist. Moves between sites and conformers are taken to be faster than the step. One calculator jumped between all these structures, which is the likely cause of any warning on its trajectory's energy.", "known_errors": ["Against 15 barriers of small molecules on Ru, Rh, Ir and NiAl, derived from measurements (three are those of functionals that match molecular beams, one of them RPBE), the mean absolute error was 0.41 eV (46% of the mean size) in rev-vdW-DF2, 0.50 (55%) in r²SCAN+rVV10, 0.35 (39%) in optB88-vdW and 0.16 (18%) in RPBE. On average rev-vdW-DF2 put the 7 from the gas 0.56 eV (77%) too low, the 5 splittings on the surface 0.29 eV (31%) too low and the 3 recombinations 0.28 eV (22%) too high. In rev-vdW-DF2, 29 differences between them of over 0.2 eV (0.87 on average) were 58% off, and 86% had the right sign. So rev-vdW-DF2 missed our pass mark (0.2 eV and 25%, with differences under 50% off and 85% right in sign). RPBE met it. Trends between faces are barely tested. No measured case had a halogen, a precursor or a large ligand, or was on Mo or a silicide.", "No measured case had B, Si, P, a bare cluster or a C–C scission, and the error in an energy of formation grows with each atom.", "A random 162 steps were searched again on PET-MAD alone, about three times as hard and from another seed. In rev-vdW-DF2 its top was over 0.1 eV lower (about 14% of a typical barrier) in 24, and that much higher in 11. Only 10 of the lower ones were converged saddles that lead to the products, and those were at most 0.5 eV lower.", "As a test of the program alone, VASP made r²SCAN+rVV10 single points on the same structures for 1099 steps of smaller fragments without spin. Its barriers differed from our DFT code's by a mean 0.004 eV (0.6% of their mean size), and by at most 0.03."], "outcome": "The top is a saddle that was converged on DFT's forces, with a negative curvature along its mode. DFT relaxations from its two sides gave the structures before and after it. Those could stop at 0.05 eV/Å, so either may be a shelf and no true minimum.", "top_above_the_reactants_eV": {"rev-vdW-DF2": 1.13, "r²SCAN+rVV10": 1.17, "optB88-vdW": 1.06, "RPBE": 1.13, "range": "0.11 eV, 10% of their mean size (0.11 eV without RPBE)"}, "reaction_energy_eV": {"rev-vdW-DF2": -0.41, "r²SCAN+rVV10": -0.53, "optB88-vdW": -0.51, "RPBE": -0.47, "range": "0.12 eV, 25% of their mean size (0.12 eV without RPBE)", "signs": "agree"}, "rates": {"about": "By transition-state theory, at kT/h over the highest in free energy of the top and the two sides, with no tunnelling, diffusion or count of equivalent paths. Where two fragments meet, a constant is per site, and is to be multiplied by both coverages. The adsorbate's atoms vibrate harmonically on a rigid slab, with imaginary modes and those under 50 cm⁻¹ raised to that, which understates the entropy of what is loosely bound.", "°C": [200, 300, 400], "forward": {"rev-vdW-DF2_zero_point_change_to_the_top_eV": -0.06, "rev-vdW-DF2_prefactor_over_the_top_at_300_°C_per_s": "1.1e+13", "log10_rate_constant_per_s": {"rev-vdW-DF2": [1.6, 3.6, 5.1], "r²SCAN+rVV10": [1.1, 3.2, 4.7], "optB88-vdW": [2.3, 4.2, 5.6], "RPBE": [1.6, 3.7, 5.1], "range": [1.2, 1.0, 0.9], "range_without_RPBE": [1.2, 1.0, 0.9]}}, "backward": {"rev-vdW-DF2_zero_point_change_to_the_top_eV": -0.04, "rev-vdW-DF2_prefactor_over_the_top_at_300_°C_per_s": "8.5e+12", "log10_rate_constant_per_s": {"rev-vdW-DF2": [-3.1, -0.2, 1.7], "r²SCAN+rVV10": [-4.8, -1.7, 0.5], "optB88-vdW": [-3.4, -0.6, 1.5], "RPBE": [-3.6, -0.7, 1.4], "range": [1.7, 1.5, 1.2], "range_without_RPBE": [1.7, 1.5, 1.2]}}}, "in_rev-vdW-DF2": {"apart": {"star-C4*": "C to 2 Al and 1 Ta (×2); C to 1 Ta; C to 3 Al and 1 Ta", "C*": "C to 3 Al and 1 Ta", "CCC*": "C to 2 Al and 1 Ta (×2); C to 1 Ta"}, "along_the_path": {"before": {"eV_against_the_top_on_the_structures_mesh": -1.14, "parting_C2–C4_Å": 1.46, "bonded": "C to 2 Al and 1 Ta (×2); C to 1 Ta; C to 3 Al and 1 Ta"}, "top": {"eV_against_the_top_on_the_structures_mesh": 0.0, "parting_C2–C4_Å": 2.07, "bonded": "C to 2 Al and 1 Ta (×2); C to 1 Ta; C to 3 Al and 1 Ta"}, "after": {"eV_against_the_top_on_the_structures_mesh": -0.41, "parting_C2–C4_Å": 2.59, "bonded": "C to 2 Al and 1 Ta (×2); C to 1 Ta; C to 3 Al and 1 Ta"}}, "at_the_top": {"bonds_to_the_slab_Å": {"C1–Al(s)": [1.91, 2.02], "C1–Ta(s)": [2.61], "C2–Ta(s)": [2.31], "C3–Al(s)": [1.91, 2.02], "C3–Ta(s)": [2.6], "C4–Al(s)": [1.91, 2.06, 2.06], "C4–Ta(s)": [2.21]}, "own_bonds_Å": {"C1–C2": 1.35, "C2–C3": 1.35}, "bader_charge_e": "not given, as its basins were doubtful", "work_function_eV": {"clean": 4.01, "with_it": 4.28}, "d_band_centre_of_the_bonded_atoms_when_clean_eV": 0.47, "largest_move_of_a_slab_atom_Å": 0.38, "wavenumbers_cm-1": "467i 244 309 397 402 484 511 543 636 658 1099 1576", "structure_Å": "C1 0.00 0.00 1.10; C2 -0.22 1.33 1.19; C3 0.00 2.66 1.10; C4 -2.05 1.33 0.21; Ta(s) -0.28 1.33 -1.12; Al(s) 1.37 -0.94 0.15; Al(s) -1.71 -0.70 0.30; Al(s) -1.72 3.36 0.31; Al(s) 1.37 3.59 0.15; Al(s) -3.16 1.33 -1.35"}}, "run_times": ["a search for a fragment's poses with the learned potential PET-MAD (88 atoms): 1,118 s on 16 vCPUs (Intel Xeon).", "a search for a step's saddles with the learned potential PET-MAD (88 atoms): 524 s on 16 vCPUs (AMD EPYC).", "rev-vdW-DF2 search for a saddle and its ends in our DFT code, with the learned potential PET-MAD choosing the steps, 2 runs (88 atoms): 376 to 538 s each on 16 vCPUs (Intel Xeon).", "rev-vdW-DF2 relaxation of a slab in our DFT code (84 atoms): 35 s on 16 vCPUs (AMD EPYC).", "rev-vdW-DF2 single point on a slab in our DFT code, with a search for lower electronic states, 3 runs (84 to 88 atoms): 15 to 223 s each on 16 vCPUs (AMD EPYC, Intel Xeon).", "r²SCAN+rVV10 single point on a slab in our DFT code, with a search for lower electronic states, 2 runs (84 to 88 atoms): 89 to 317 s each on 16 vCPUs (AMD EPYC, Intel Xeon).", "optB88-vdW single point on a slab in our DFT code, with a search for lower electronic states, 2 runs (84 to 88 atoms): 43 to 54 s each on 16 vCPUs (AMD EPYC, Intel Xeon).", "RPBE single point on a slab in our DFT code, with a search for lower electronic states, 2 runs (84 to 88 atoms): 25 to 106 s each on 16 vCPUs (AMD EPYC, Intel Xeon).", "searches for saddles and their ends with a learned potential, and not DFT (88 atoms): 22 s on one shared H100.", "rev-vdW-DF2 force constants of an adsorbate by finite differences in our DFT code (88 atoms): 1,161 s on 16 vCPUs (Intel Xeon)."]}